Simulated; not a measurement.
{"formula": "Cu2GeSe3", "space_group": "Imm2", "property": "surface energy and work function", "of": {"face": "(1 0 1)", "terminations": ["2 Cu, with Ge at 0.09 Å beneath it as cut", "3 Se, with Ge at 0.75 Å beneath it as cut"]}, "method": {"name": "r²SCAN on a slab", "program": "dft", "known_error": "In our r²SCAN tests, work functions were 0.2 eV too low on average and up to 0.7 (37 faces of 16 crystals), and five elements' mean surface energies within 21% of measurement; compounds' are untested."}, "notes": ["The surface stress is rough: in our test on one face of a metal, it went from 0.8 to 1.9 N/m with the mesh and the thickness.", "The cut breaks 5.0 Cu–Se (2.39 Å) and 2.5 Ge–Se (2.51 Å) bonds per nm², for the two new faces together.", "The slab's two sides differ, so its energy and stress are their means, and any pair of numbers is in the order of the terminations.", "The slab is bare and stoichiometric. A learned potential (PET-OMat) chose its cut and starting positions, from which r²SCAN relaxed it, with its middle held. A reconstruction may have been missed, and no other thickness was tried.", "The remaining notes are on the crystal's structure and ground state.", "r²SCAN puts Cu's and Ag's filled d levels too high, so such a compound's gap is typically 0.6 to 1.1 eV too narrow, and can close."], "caution": "Some of these results are doubtful; see the notes after them.", "structure": {"cell": {"a": 3.986, "b": 11.728, "c": 5.537}, "sites": [["Cu", "4d", 0, 0.3327, 0], ["Ge", "2a", 0, 0, 0.0292], ["Se", "2b", 0, 0.5, 0.2548], ["Se", "4d", 0, 0.1698, 0.2629]], "relaxed_in": "r²SCAN", "starting_structure": "a calculated one from the Materials Project", "slab": {"atoms": 30, "thickness_A": 16.2, "surface_cell": {"a": 6.78, "b": 6.78, "gamma": 119.6}}}, "values": {"mean_surface_energy_J_per_m2": 0.33, "work_function_eV": [4.68, 5.9], "mean_tensile_surface_stress_averaged_over_directions_N_per_m": 0.5, "outer_atoms_move_out_from_slab_middle_A": [{"Cu": -0.69}, {"Se": -0.04}]}, "ground_state": {"method": "r²SCAN", "program": "dft", "energy_above_hull_meV_per_atom": 12, "magnetic_order": "none"}, "notes_on_the_results": {"notes": ["The atoms of so soft a crystal can stay where the learned potential left them, with forces under the limit, so the outer atoms' moves are unsure."]}, "run_times": {"this_property": ["The learned potential PET-OMat, first guess at the structure, which DFT may not use (6 atoms): 11 s on 4 vCPUs (AMD EPYC).", "The learned potential PET-OMat, screening and relaxations of candidate slabs, 3 runs (at most 112 atoms): from 37 s (1 face) to 4.3 min (14 faces) on 16 vCPUs, summing to 5.9 min.", "r²SCAN relaxation in a fixed cell, 3 runs (cell with vacuum): from 1.9 min (18 atoms, 70 k-points, 4 steps) to 14 min (36 atoms, 30 k-points, 5 steps) on 16 vCPUs, summing to 19 min.", "r²SCAN single point, 5 runs: from 39 s (6 atoms, 1,680 k-points) to 5.2 min (36 atoms, 56 k-points, cell with vacuum) on 16 vCPUs, summing to 9.5 min.", "r²SCAN single point (6 atoms, 1,344 k-points): 2.6 min on 4 vCPUs (Intel Xeon).", "Together these used 9.4 vCPU-hours.", "These runs were for 3 cuts of its faces together."]}}